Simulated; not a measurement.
{"film": "amorphous Y₂O₃", "guest": "V", "method": "Plane-wave PAW DFT in our DFT code, at Γ, in fixed periodic cells with one added atom of the guest. Many starts were proposed by a learned potential, and r²SCAN found every structure here, with a cutoff of 330 eV, coarse grids and a held total spin. Energies are single points at those structures, with a free spin and the program's search for lower electronic states, in r²SCAN, r²SCAN+rVV10 and PBEsol at 570 eV, and in HSE06 and DD-PBE0 at 510 eV. (The cutoffs are smooth, and the program's warnings quote their upper ends, 10% higher.) Another method may prefer another site, spin or path than r²SCAN's. DD-PBE0 is PBE0 with 1/ε∞ of exact exchange, here 0.26. A full shell with a wide gap was tested for a magnetic state only in r²SCAN. There is no spin–orbit coupling, and no thermal or zero-point term. A cell's highest filled and lowest empty Kohn–Sham levels are given where they lie at the guest, shifted for its images, which can put them outside the gap.", "cells": "The film is modelled by 6 periodic cells, with no surface, which were chosen from 12 for a low energy and a wide gap. First the learned potential PET-MAD-S 1.6 quenched them from the melt at a median rate of about 600 K/ps, with springs to keep hot anions from pairing. r²SCAN, in an earlier build of our DFT code, then aged each by keeping whichever of over 100 local disturbances lowered it, and r²SCAN+rVV10 relaxed it to zero stress. This record uses 1 of them. Cell 1 is left out, as its film partly crystallised during the searches.", "check_against_measurements": "We found no measured energy of solution or charge level to check these against. Ten ions' bonds in silica, two silicate glasses and As₂Se₃ were a mean of 3.7% from those in X-ray absorption, and mostly too long, which missed our mark of 3%. The measured ions have compensating charges nearby, which these lack, and six are in a glass of another composition.", "known_errors": "Cells scatter by a median 0.14 eV, and in 10 trials another seed's first search moved the stablest energy by a mean of 0.15 eV (each about 6% of a typical one), and at worst by 0.65 eV. In cells four times as large, 9 energies at charge +1 moved by a mean of 0.02 eV (about 1%), 16 at +2 by 0.10 eV (2%), and 10 at higher charges by 0.25 eV (5%), and at worst by 0.53 eV. About a tenth of charged sites have a potential that is centred away from the guest, and can be further off. VASP's r²SCAN, at the same structures, differed from 21 energies of solution by a mean of 0.04 eV (1.5%). A search twice as hard found a site over 0.1 eV lower for 16 of 81 charges, and ended that much higher for 3. Real films have rarer and deeper sites, and other defects, than a few small cells do, and their density may differ.", "film_alone": {"atoms_in_a_cell": {"O": 63, "Y": 42}, "density_g_per_cm3": 5.19, "r²SCAN_permittivity_at_Γ_as_a_median_of_three_cells": {"static": 17.87, "optical": 3.85}, "gap_at_Γ_eV": {"r²SCAN": 4.22, "r²SCAN+rVV10": 4.15, "PBEsol": 3.64, "HSE06": 5.21, "DD-PBE0": 6.03}}, "definitions": "An energy of solution is that of moving one atom from its own crystal (bcc V, relaxed in each semilocal method on a dense mesh), or from the vacuum, to the lowest site found in a cell. Any electrons go to or from the middle of that method's gap. A real contact sets another Fermi level, and each eV higher adds the charge × 1 eV, so a negative energy needn't mean that the metal dissolves. A charge is the whole cell's, and needn't be the guest's oxidation state. Its images are corrected by Kumagai and Oba's scheme. Charges from 0 to +5 were tried. A learned potential relaxed over 100 starts in a cell, in its voids and its bonds, and at each charge r²SCAN relaxed the lowest few and some others. In cell 1 r²SCAN also started from low sites found there for Zn. In cell 2 r²SCAN also started from low sites found there for Ni and Fe. The guest replaces no atom, so a slow reaction with the film could end lower. A charge has values only if r²SCAN leaves no loose electron, hole or spin in the film in at least half of the cells, though the film's own bonds may take up or give a pair of electrons. A level under 0 or over the gap lies in a band. Two of the film's atoms count as bonded up to 0.33 Å over their covalent radii's sum, unless both are Si, Ge, B or P and they share two or more N, O or C neighbours. A bond is listed as broken or made only if their distance also changes by over 0.5 Å, and a metal's contacts with metals, Si or Ge aren't listed.", "stablest_charge_at_mid-gap": {"r²SCAN": "+3", "r²SCAN+rVV10": "+3", "PBEsol": "+3", "HSE06": "+3", "DD-PBE0": "+3"}, "its_mean_energy_of_solution_eV": {"from_its_crystal": {"r²SCAN": -2.0, "r²SCAN+rVV10": -2.2, "PBEsol": -1.31}, "from_the_free_atom": {"r²SCAN": -6.65, "r²SCAN+rVV10": -7.12, "PBEsol": -7.28, "HSE06": -6.78, "DD-PBE0": -6.91}}, "references'_moments_μB": {"the_free_atom": 5.0}, "mean_charge_levels_over_the_valence_edge_eV": {"r²SCAN": {"+5/+4": 1.04, "+4/+3": 1.68, "+3/+2": 2.93}, "r²SCAN+rVV10": {"+5/+4": 1.02, "+4/+3": 1.67, "+3/+2": 2.92}, "PBEsol": {"+5/+4": 1.23, "+4/+3": 1.76, "+3/+2": 2.78}, "HSE06": {"+5/+4": 1.35, "+4/+3": 2.13, "+3/+2": 3.6}, "DD-PBE0": {"+5/+4": 1.74, "+4/+3": 2.54, "+3/+2": 4.04}}, "methods_agree_on": {"the_stablest_charge": true, "the_sign_from_its_crystal": true, "the_sign_from_the_free_atom": true}, "by_charge": {"+2": {"mean_from_its_crystal_eV": {"r²SCAN": -1.18, "r²SCAN+rVV10": -1.36, "PBEsol": -0.35}, "mean_from_the_free_atom_eV": {"r²SCAN": -5.83, "r²SCAN+rVV10": -6.27, "PBEsol": -6.33, "HSE06": -5.79, "DD-PBE0": -5.89}, "r²SCAN_lowest_sites": {"cell 2": {"from_its_crystal_eV": -1.18, "charge_correction_in_that_eV": 0.19, "film's_bonds_changed": {"broken": {"Y–O": 15}, "made": {"Y–O": 18}}, "neighbours_Å": "O 1.98, O 2.05, O 2.06, O 2.16, O 2.27", "guest's_Bader_charge_e": 1.48, "cell's_moment_μB": 3.0, "guest's_Hirshfeld_moment_μB": 2.41, "highest_filled_level": {"over_the_film's_valence_edge_eV": 2.77, "share_on_the_guest": 0.74}, "atoms_within_3.6_Å_of_the_guest_xyz": "O -0.59 -1.30 1.36; O -0.10 -1.55 -1.34; O 1.79 0.79 0.67; O -0.37 1.13 -1.80; O -0.93 1.64 1.25; Y -1.73 2.46 -0.68; Y 0.94 -3.00 -0.06; Y -1.96 -0.67 -2.37; Y -1.73 0.14 2.68; Y 1.12 2.38 2.18; Y 1.19 -1.10 -3.16; Y 3.11 -0.72 1.63"}}}, "+3": {"mean_from_its_crystal_eV": {"r²SCAN": -2.0, "r²SCAN+rVV10": -2.2, "PBEsol": -1.31}, "mean_from_the_free_atom_eV": {"r²SCAN": -6.65, "r²SCAN+rVV10": -7.12, "PBEsol": -7.28, "HSE06": -6.78, "DD-PBE0": -6.91}, "r²SCAN_lowest_sites": {"cell 2": {"from_its_crystal_eV": -2.0, "charge_correction_in_that_eV": 0.57, "film's_bonds_changed": {"broken": {"Y–O": 15}, "made": {"Y–O": 17}}, "neighbours_Å": "O 1.89, O 1.90, O 1.96, O 2.02, O 2.25", "guest's_Bader_charge_e": 1.84, "cell's_moment_μB": 2.0, "guest's_Hirshfeld_moment_μB": 1.71, "highest_filled_level": {"over_the_film's_valence_edge_eV": 1.64, "share_on_the_guest": 0.75}, "lowest_empty_level": {"over_the_film's_valence_edge_eV": 3.22, "share_on_the_guest": 0.69}, "atoms_within_3.6_Å_of_the_guest_xyz": "O -0.67 -1.22 1.28; O 1.65 0.66 0.65; O -0.52 0.99 -1.61; O -0.09 -1.54 -1.29; O -0.98 1.59 1.25; Y -1.89 2.44 -0.63; Y -2.05 -0.74 -2.36; Y 0.93 -3.10 -0.11; Y -1.81 0.13 2.73; Y 1.04 2.33 2.19; O 2.60 0.35 -2.43; Y 3.08 -0.80 1.63"}}}, "+4": {"mean_from_its_crystal_eV": {"r²SCAN": -1.57, "r²SCAN+rVV10": -1.8, "PBEsol": -1.25}, "mean_from_the_free_atom_eV": {"r²SCAN": -6.22, "r²SCAN+rVV10": -6.71, "PBEsol": -7.22, "HSE06": -6.31, "DD-PBE0": -6.43}, "r²SCAN_lowest_sites": {"cell 2": {"from_its_crystal_eV": -1.57, "charge_correction_in_that_eV": 1.18, "film's_bonds_changed": {"broken": {"Y–O": 15}, "made": {"Y–O": 18}}, "neighbours_Å": "O 1.75, O 1.85, O 1.93, O 1.94, O 2.01", "guest's_Bader_charge_e": 2.11, "cell's_moment_μB": 1.0, "guest's_Hirshfeld_moment_μB": 0.9, "highest_filled_level": {"over_the_film's_valence_edge_eV": 0.81, "share_on_the_guest": 0.7}, "lowest_empty_level": {"over_the_film's_valence_edge_eV": 2.03, "share_on_the_guest": 0.71}, "atoms_within_3.6_Å_of_the_guest_xyz": "O 1.60 0.51 0.47; O -0.66 -1.23 1.22; O -0.52 0.96 -1.60; O -0.04 -1.48 -1.25; O -0.95 1.39 1.10; Y -1.90 2.44 -0.70; Y -2.05 -0.75 -2.40; Y -1.84 0.09 2.72; Y 0.96 -3.16 -0.15; Y 1.03 2.30 2.16; Y 3.12 -0.86 1.58"}}}, "+5": {"mean_from_its_crystal_eV": {"r²SCAN": -0.5, "r²SCAN+rVV10": -0.75, "PBEsol": -0.66}, "mean_from_the_free_atom_eV": {"r²SCAN": -5.15, "r²SCAN+rVV10": -5.66, "PBEsol": -6.63, "HSE06": -5.05, "DD-PBE0": -5.15}, "r²SCAN_lowest_sites": {"cell 2": {"from_its_crystal_eV": -0.5, "charge_correction_in_that_eV": 1.91, "film's_bonds_changed": {"broken": {"Y–O": 18}, "made": {"Y–O": 19}}, "neighbours_Å": "O 1.73, O 1.77, O 1.79, O 1.84, O 1.99", "guest's_Bader_charge_e": 2.31, "cell's_moment_μB": 0, "lowest_empty_level": {"over_the_film's_valence_edge_eV": 1.22, "share_on_the_guest": 0.71}, "atoms_within_3.6_Å_of_the_guest_xyz": "O 1.59 0.50 0.45; O -0.62 -1.12 1.23; O -0.50 0.96 -1.42; O 0.12 -1.40 -1.18; O -0.93 1.40 1.06; Y -1.91 2.52 -0.73; Y -1.99 -0.65 -2.52; Y -1.88 0.16 2.71; Y 1.04 2.36 2.10; Y 1.11 -3.24 -0.24; Y 3.19 -0.85 1.44"}}}}, "charges_with_no_value": {"0": "In r²SCAN an electron lies in the film, away from the guest, in most or all of the cells.", "+1": "In r²SCAN an electron lies in the film, away from the guest, in most or all of the cells."}, "notes_on_the_results": {"doubts": ["At charge +2 in cell 2, a site that was lower only by the film's own settling was passed over.", "At charge +3 in cell 2, a site that was lower only by the film's own settling was passed over.", "At charge +4 in cell 2, a site that was lower only by the film's own settling was passed over.", "At charge +5 in cell 2, a site that was lower only by the film's own settling was passed over."]}, "run_times": ["the guest's starting places, by geometry alone: 6 s on 4 vCPUs (AMD EPYC 9755).", "relaxations with a learned potential, and not DFT, 12 runs (106 atoms): 5 to 16 s each on one shared H100.", "relaxations at each charge, in r²SCAN at the searches' cutoff, in our DFT code (106 atoms): 341 s on one H100.", "relaxations at each charge, in r²SCAN at the searches' cutoff, in our DFT code, 6 runs (106 atoms): 348 to 1,944 s each on 4 vCPUs (AMD EPYC 9755).", "relaxations of the film with the guest taken out, in r²SCAN at the searches' cutoff, in our DFT code, 9 runs (105 atoms): 123 to 1,223 s each on 4 vCPUs (AMD EPYC 9755).", "single points in r²SCAN, with the search for lower states, in our DFT code, 8 runs (105 atoms): 72 to 537 s each on 8 vCPUs (AMD EPYC 9755).", "single points in r²SCAN, then r²SCAN+rVV10, then PBEsol, with the search for lower states, in our DFT code, 6 runs (105 to 106 atoms): 120 to 694 s each on 8 vCPUs (AMD EPYC, AMD EPYC 9755).", "single points in HSE06, then DD-PBE0, with the search for lower states, in our DFT code (105 atoms): 14 s on one H200.", "single points in HSE06, then DD-PBE0, with the search for lower states, in our DFT code, 5 runs (106 atoms): 17 to 39 s each on one H100.", "the free atom in r²SCAN, in our DFT code (1 atoms): 92 s on 8 vCPUs (AMD EPYC).", "the free atom in r²SCAN+rVV10, in our DFT code (1 atoms): 97 s on 8 vCPUs (AMD EPYC).", "the free atom in PBEsol, in our DFT code (1 atoms): 85 s on 8 vCPUs (AMD EPYC).", "the free atom in HSE06, in our DFT code (1 atoms): 114 s on 8 vCPUs (AMD EPYC).", "the free atom in DD-PBE0, in our DFT code (1 atoms): 228 s on 8 vCPUs (AMD EPYC 9755).", "the guest's own crystal, relaxed in r²SCAN, in our DFT code (1 atoms): 15 s on 8 vCPUs (AMD EPYC).", "the guest's own crystal, relaxed in r²SCAN+rVV10, in our DFT code (1 atoms): 14 s on 8 vCPUs (AMD EPYC).", "the guest's own crystal, relaxed in PBEsol, in our DFT code (1 atoms): 9 s on 8 vCPUs (AMD EPYC)."]}